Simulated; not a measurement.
{"formula": "Ba7MnFe6F34", "space_group": "C2/m", "property": "orbital make-up of the electronic states", "method": {"name": "r²SCAN+U (U = 1.7 eV on Mn and 2.5 eV on Fe), with Löwdin's projections of the states", "program": "our DFT code", "known_error": "In our tests on eleven compounds of Cr to Ni, VASP's U, which acts on other orbitals than our DFT code's, gave the d states 1 to 9 points more of the valence edge, in one made the lowest empty state another band's, and moved the d states' centre up by up to 0.4 eV and the anion's p down by up to 0.6 in the five where those were compared, while another choice of orbitals often changes a share by 10 to 60% of itself."}, "notes": ["Our DFT code projects the states on free atoms' orbitals, made orthogonal by Löwdin's method, and our own script averages over energy, so counts and shares are approximate.", "A shell's centre is the mean energy of the middle 80% of its filled states, over all its element's atoms, and its marks are the means around their 10% and 90% points. Its count includes its share of the bonds, so a formally empty shell has one too.", "What a shell has below the lowest energy that is counted, as in the 2s bands of N, O and F, is left out, so its count can be short.", "Energies are from the valence-band top, and states are counted down to −12 eV, or −17 for Ba 5p. A shell may have gaps between its marks, so its centre is a mean and needn't be a level. Weight in a distant band can pull a mark far out, and the centre too.", "The U lowers the filled states of the shell that it acts on and raises the empty ones, so these figures depend on its size.", "The shares of the highest filled and the lowest empty state are means over any states that are degenerate with them. Those within 0.3 eV can differ, since a flatter band nearby can outweigh that state.", "The rest of the states lies in shells that aren't named, such as most elements' outer s, or in no orbital, as between the atoms. Most metals' empty p shells aren't projected on, so their neighbours' counts and shares take in part of that weight.", "The empty d shell of Ba is projected on for the shares, and not for the counts.", "The d shell of Ba is wide enough to take in part of the neighbours' states, so its weight in the filled states can be too high.", "These states are calculated without spin–orbit coupling, which would split Ba 5p.", "The remaining notes are on the crystal's structure and ground state.", "In our tests on five chlorides and bromides, the gap in r²SCAN with a U was up to 1.5 eV too narrow. We have tested no fluoride, whose gap may be several eV too narrow.", "r²SCAN+U can choose the wrong magnetic order, or give one to a crystal that really has none."], "caution": "The crystal's structure or ground state is in some doubt; see the notes after the results.", "structure": {"cell": {"a": 17.111, "b": 11.378, "c": 7.706, "beta": 102.04}, "sites": [["Ba", "2a", 0, 0, 0], ["Ba", "4i", 0.2636, 0, 0.131], ["Ba", "8j", 0.1415, 0.2991, 0.2956], ["Mn", "2d", 0, 0.5, 0.5], ["Fe", "4i", 0.1744, 0, 0.541], ["Fe", "8j", 0.1098, 0.2424, 0.7987], ["F", "4i", 0.1135, 0, 0.3019], ["F", "4i", 0.2521, 0, 0.7634], ["F", "4i", 0.4317, 0, 0.6865], ["F", "8j", 0.0005, 0.2056, 0.7969], ["F", "8j", 0.0846, 0.362, 0.611], ["F", "8j", 0.1086, 0.1233, 0.6105], ["F", "8j", 0.1201, 0.3689, 0.9659], ["F", "8j", 0.1338, 0.1303, 0.9956], ["F", "8j", 0.2215, 0.2603, 0.8042], ["F", "8j", 0.2392, 0.1181, 0.4558]], "relaxed_in": "r²SCAN+U (U = 1.7 eV on Mn and 2.5 eV on Fe)", "starting_structure": "a calculated one from the Materials Project"}, "values": {"filled_shells": {"Ba 5p": {"electrons_per_atom": 6.0, "centre_eV": -11.08, "lower_mark_eV": -11.3, "upper_mark_eV": -9.8}, "Mn 3d": {"electrons_per_atom": 5.1, "centre_eV": -1.9, "lower_mark_eV": -4.9, "upper_mark_eV": -0.2}, "Fe 3d": {"electrons_per_atom": 5.5, "centre_eV": -7.06, "lower_mark_eV": -8.3, "upper_mark_eV": -3.2}, "F 2p": {"electrons_per_atom": 5.8, "centre_eV": -4.12, "lower_mark_eV": -6.0, "upper_mark_eV": -3.0}}, "shares_within_0.3_eV_of_the_valence_band_top_percent": {"Mn 3d": 65, "F 2p": 28, "Fe 3d": 2, "Ba 5d": 1, "the rest": 4}, "shares_within_0.3_eV_of_the_conduction_band_bottom_percent": {"Fe 3d": 92, "F 2p": 7}, "shares_of_the_highest_filled_state_percent": {"Mn 3d": 65, "F 2p": 28, "Fe 3d": 2, "Ba 5d": 1, "the rest": 4}, "shares_of_the_lowest_empty_state_percent": {"Fe 3d": 93, "F 2p": 7}, "other_spins_edge_below_the_valence_band_top_eV": 2.05, "other_spins_edge_above_the_conduction_band_bottom_eV": 0.1, "top_and_bottom_have_opposite_spins": true}, "ground_state": {"method": "r²SCAN+U", "program": "our DFT code", "energy_above_hull_meV_per_atom": 0, "magnetic_order": "ferrimagnetic", "kind_of_order_is_decided_in_this_method": false}, "notes_on_the_results": {"notes": ["The highest energy at which Ba 5p holds most of the states is −10.87 eV, and the next band begins 2.35 eV above that.", "The remaining notes are on the crystal's structure and ground state.", "The magnetic order is undecided, since the lowest states are too close to rank with confidence."]}, "run_times": {"this_property": ["Our DFT code, r²SCAN+U single point with density of states, 2 runs (48 atoms, 36 k-points, 288-point k-mesh for the density of states, spin-polarised): 5.8 to 7.1 min each on 16 vCPUs (AMD EPYC).", "Of these, the runs added for the analysis of the shells (methods run: r²SCAN+U) used 94 vCPU-minutes.", "Of these, the runs added for the analysis of the band edges (methods run: r²SCAN+U) used 1.9 vCPU-hours.", "A calculation may also rest on runs that weren't added for it."]}}